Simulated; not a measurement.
{"formula": "Ca2Zn3Al4Sn", "space_group": "P-4m2", "property": "orbital make-up of the electronic states", "method": {"name": "r²SCAN, with Löwdin's projections of the states", "program": "our DFT code", "known_error": "In our tests on 61 crystals, our DFT code and VASP agreed within 0.05 eV on a centre and 1 point on a share nine times in ten, but another choice of orbitals often changes a share by 10 to 60% of itself, and typically moves a centre by 0.1 eV, or by 0.3 for an early metal's d and 0.7 for a metal's p."}, "notes": ["Our DFT code projects the states on free atoms' orbitals, made orthogonal by Löwdin's method, and our own script averages over energy, so counts and shares are approximate.", "A shell's centre is the mean energy of the middle 80% of its filled states, over all its element's atoms, and its marks are the means around their 10% and 90% points. Its count includes its share of the bonds, so a formally empty shell has one too.", "In our tests against measurement (in arXiv:1505.05245 and arXiv:2007.11150), r²SCAN put the d states of Zn and Cd 1.6 to 3.2 eV too high.", "Energies are from the Fermi level, and states are counted down to −17 eV. A shell may have gaps between its marks, so its centre is a mean and needn't be a level. Weight in a distant band can pull a mark far out, and the centre too.", "Densities of states are of both spins, and are converged to about 5%, except beside narrow peaks and in dips. Those at the Fermi level are averaged over about 0.1 eV, so beside a steep edge they take in its tail.", "The rest of the states lies in shells that aren't named, such as most elements' outer s, or in no orbital, as between the atoms. Most metals' empty p shells aren't projected on, so their neighbours' counts and shares take in part of that weight.", "The empty d shell of Ca is projected on for the shares, and not for the counts.", "The d shell of Ca is wide enough to take in part of the neighbours' states, so its weight at the Fermi level can be too high.", "These states are calculated without spin–orbit coupling, which would split Sn 5p."], "structure": {"cell": {"a": 4.229, "c": 11.383}, "sites": [["Ca", "2g", 0, 0.5, 0.2637], ["Zn", "1a", 0, 0, 0], ["Zn", "2g", 0, 0.5, 0.6331], ["Al", "1c", 0.5, 0.5, 0.5], ["Al", "1d", 0, 0, 0.5], ["Al", "2g", 0, 0.5, 0.85], ["Sn", "1b", 0.5, 0.5, 0]], "relaxed_in": "r²SCAN", "starting_structure": "a calculated one from the Alexandria database"}, "values": {"filled_shells": {"Zn 3d": {"electrons_per_atom": 9.9, "centre_eV": -7.76, "lower_mark_eV": -8.0, "upper_mark_eV": -7.5}, "Al 3p": {"electrons_per_atom": 2.9, "centre_eV": -2.98, "lower_mark_eV": -7.4, "upper_mark_eV": -0.7}, "Sn 5s": {"electrons_per_atom": 1.3, "centre_eV": -8.33, "lower_mark_eV": -10.5, "upper_mark_eV": -3.2}, "Sn 5p": {"electrons_per_atom": 3.1, "centre_eV": -3.92, "lower_mark_eV": -7.4, "upper_mark_eV": -1.2}}, "states_at_the_fermi_level_per_eV_per_atom": 0.2, "mean_states_per_eV_per_atom_in_ranges_from_the_fermi_level": {"−1.5 to 0 eV": 0.36, "−0.3 to 0 eV": 0.23, "0 to 0.3 eV": 0.18, "0 to 1.5 eV": 0.34}, "shares_at_the_fermi_level_percent": {"Al 3p": 40, "Ca 3d": 25, "Sn 5p": 8, "Sn 5s": 2, "Zn 3d": 1, "the rest": 25}, "states_at_the_fermi_level_per_eV_per_atom_of_its_element": {"Ca 3d": 0.25, "Zn 3d": 0.008, "Al 3p": 0.2, "Sn 5s": 0.039, "Sn 5p": 0.16}}, "ground_state": {"method": "r²SCAN", "program": "our DFT code", "energy_above_hull_meV_per_atom": 63, "magnetic_order": "none"}, "notes_on_the_results": {"notes": ["Within 1.5 eV of the Fermi level the density of states, per eV and atom and averaged over about 0.1 eV, is highest (0.53) at +1.25 eV. Within 1.5 eV of the Fermi level it is lowest (0.17) at +0.20 eV."]}, "run_times": {"this_property": ["Our DFT code, r²SCAN single point with density of states, 2 runs (10 atoms, 243 k-points, 1,536-point k-mesh for the density of states): 24 to 27 s each on 16 vCPUs (AMD EPYC).", "Of these, the runs added for the analysis of the shells (methods run: r²SCAN) used 7.2 vCPU-minutes.", "Of these, the runs added for the analysis of the Fermi level (methods run: r²SCAN) used 6.4 vCPU-minutes.", "A calculation may also rest on runs that weren't added for it."]}}